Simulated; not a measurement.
{"formula": "CaAgVO4", "space_group": "Pnma", "property": "infrared spectrum", "method": {"name": "r²SCAN, from the harmonic vibrations at Γ and the Born charges", "program": "dft", "known_error": "In our tests of r²SCAN on 200 measured infrared and Raman lines of 41 crystals, half of the frequencies were within 1.6% and nine in ten within 7%, soft ones worst, but no intensity was compared with a measurement."}, "notes": ["By symmetry, the optical modes are 13Ag + 8B1g + 13B2g + 8B3g, seen in Raman spectra alone; 12B1u + 7B2u + 12B3u, seen in infrared spectra alone; and 8Au, seen in neither.", "Only a few kinds of bond are examined in naming a mode's motion, so it may also stretch others.", "The lines are at their harmonic, transverse frequencies. Stability away from Γ wasn't calculated. Intensities are areas, averaged over directions and for a mole of the formula as it's written. A relative one has the largest as 100, and is null where symmetry forbids the line. Brackets give the direction of the field that is absorbed. Only the main shares of the kinetic energy are given.", "The remaining notes are on the crystal's structure and ground state.", "r²SCAN puts Cu's and Ag's filled d levels too high, so such a compound's gap is typically 0.8 to 1.5 eV too narrow, and can close."], "caution": "Some of these results are doubtful; see the notes after them.", "values": {"infrared_active_lines": 31, "strongest_line_cm-1": 802, "its_intensity_km_per_mol": 1298, "total_intensity_km_per_mol": 5102, "highest_polar_longitudinal_frequency_cm-1": 914, "lines": [{"frequency_cm-1": 27, "symmetry": "Ag", "relative_intensity": null, "raman_active": true, "kinetic_energy": "Ag 70%, O 20%"}, {"frequency_cm-1": 34, "symmetry": "B1g", "relative_intensity": null, "raman_active": true, "kinetic_energy": "Ag 96%"}, {"frequency_cm-1": 37, "symmetry": "Au", "relative_intensity": null, "raman_active": false, "kinetic_energy": "Ag 99%"}, {"frequency_cm-1": 38, "symmetry": "B3g", "relative_intensity": null, "raman_active": true, "kinetic_energy": "Ag 100%"}, {"frequency_cm-1": 46, "symmetry": "B2u (∥ b)", "relative_intensity": 2, "raman_active": false, "kinetic_energy": "Ag 59%, O 20%"}, {"frequency_cm-1": 50, "symmetry": "B2g", "relative_intensity": null, "raman_active": true, "kinetic_energy": "Ag 77%"}, {"frequency_cm-1": 58, "symmetry": "B1u (∥ c)", "relative_intensity": 0, "raman_active": false, "kinetic_energy": "Ag 77%"}, {"frequency_cm-1": 72, "symmetry": "Ag", "relative_intensity": null, "raman_active": true, "kinetic_energy": "Ag 92%"}, {"frequency_cm-1": 73, "symmetry": "B2g", "relative_intensity": null, "raman_active": true, "kinetic_energy": "Ag 88%"}, {"frequency_cm-1": 74, "symmetry": "B3u (∥ a)", "relative_intensity": 0, "raman_active": false, "kinetic_energy": "Ag 64%, Ca 19%, O 15%"}, {"frequency_cm-1": 75, "symmetry": "B1g", "relative_intensity": null, "raman_active": true, "kinetic_energy": "O 41%, Ca 33%, V 23%"}, {"frequency_cm-1": 79, "symmetry": "B3u (∥ a)", "relative_intensity": 0, "raman_active": false, "kinetic_energy": "Ag 67%, Ca 17%"}, {"frequency_cm-1": 90, "symmetry": "Ag", "relative_intensity": null, "raman_active": true, "kinetic_energy": "Ca 41%, O 36%, V 19%"}, {"frequency_cm-1": 94, "symmetry": "Au", "relative_intensity": null, "raman_active": false, "kinetic_energy": "O 71%"}, {"frequency_cm-1": 101, "symmetry": "B1u (∥ c)", "relative_intensity": 2, "raman_active": false, "kinetic_energy": "Ag 58%, O 18%, V 16%"}, {"frequency_cm-1": 113, "symmetry": "B2u (∥ b)", "relative_intensity": 1, "raman_active": false, "kinetic_energy": "O 92%", "motion": "turns VO₄ groups"}, {"frequency_cm-1": 117, "symmetry": "B3g", "relative_intensity": null, "raman_active": true, "kinetic_energy": "O 81%, Ca 16%", "motion": "turns VO₄ groups"}, {"frequency_cm-1": 134, "symmetry": "B3g", "relative_intensity": null, "raman_active": true, "kinetic_energy": "O 53%, Ca 47%"}, {"frequency_cm-1": 136, "symmetry": "Au", "relative_intensity": null, "raman_active": false, "kinetic_energy": "O 62%, Ca 26%"}, {"frequency_cm-1": 141, "symmetry": "B2g", "relative_intensity": null, "raman_active": true, "kinetic_energy": "V 40%, O 34%, Ca 18%", "motion": "shifts VO₄ groups"}, {"frequency_cm-1": 146, "symmetry": "B2u (∥ b)", "relative_intensity": 0, "raman_active": false, "kinetic_energy": "O 96%", "motion": "turns VO₄ groups"}, {"frequency_cm-1": 159, "symmetry": "Au", "relative_intensity": null, "raman_active": false, "kinetic_energy": "O 89%", "motion": "turns VO₄ groups"}, {"frequency_cm-1": 168, "symmetry": "Ag", "relative_intensity": null, "raman_active": true, "kinetic_energy": "Ca 70%"}, {"frequency_cm-1": 170, "symmetry": "B3g", "relative_intensity": null, "raman_active": true, "kinetic_energy": "O 53%, V 45%", "motion": "shifts VO₄ groups"}, {"frequency_cm-1": 172, "symmetry": "Ag", "relative_intensity": null, "raman_active": true, "kinetic_energy": "O 43%, V 39%", "motion": "shifts VO₄ groups"}, {"frequency_cm-1": 173, "symmetry": "B1g", "relative_intensity": null, "raman_active": true, "kinetic_energy": "O 84%, V 16%", "motion": "turns VO₄ groups"}, {"frequency_cm-1": 187, "symmetry": "B3u (∥ a)", "relative_intensity": 0, "raman_active": false, "kinetic_energy": "V 51%, O 46%", "motion": "shifts VO₄ groups"}, {"frequency_cm-1": 193, "symmetry": "B1u (∥ c)", "relative_intensity": 1, "raman_active": false, "kinetic_energy": "O 50%, V 41%", "motion": "shifts VO₄ groups"}, {"frequency_cm-1": 193, "symmetry": "Au", "relative_intensity": null, "raman_active": false, "kinetic_energy": "Ca 54%, O 46%"}, {"frequency_cm-1": 194, "symmetry": "B3u (∥ a)", "relative_intensity": 0, "raman_active": false, "kinetic_energy": "Ca 87%"}, {"frequency_cm-1": 220, "symmetry": "B1g", "relative_intensity": null, "raman_active": true, "kinetic_energy": "O 96%", "motion": "turns VO₄ groups"}, {"frequency_cm-1": 221, "symmetry": "B2g", "relative_intensity": null, "raman_active": true, "kinetic_energy": "V 51%, O 34%", "motion": "shifts VO₄ groups"}, {"frequency_cm-1": 229, "symmetry": "B2g", "relative_intensity": null, "raman_active": true, "kinetic_energy": "Ca 70%, O 22%"}, {"frequency_cm-1": 230, "symmetry": "B3u (∥ a)", "relative_intensity": 17, "raman_active": false, "kinetic_energy": "Ca 34%, V 31%, O 21%"}, {"frequency_cm-1": 234, "symmetry": "B1g", "relative_intensity": null, "raman_active": true, "kinetic_energy": "Ca 58%, O 37%"}, {"frequency_cm-1": 236, "symmetry": "B2u (∥ b)", "relative_intensity": 33, "raman_active": false, "kinetic_energy": "Ca 61%, O 36%"}, {"frequency_cm-1": 236, "symmetry": "B3g", "relative_intensity": null, "raman_active": true, "kinetic_energy": "O 66%, Ca 32%", "motion": "turns VO₄ groups"}, {"frequency_cm-1": 240, "symmetry": "Ag", "relative_intensity": null, "raman_active": true, "kinetic_energy": "O 30%, V 27%, Ag 22%", "motion": "stretches Ag–O"}, {"frequency_cm-1": 240, "symmetry": "B1u (∥ c)", "relative_intensity": 28, "raman_active": false, "kinetic_energy": "Ca 62%, O 22%"}, {"frequency_cm-1": 272, "symmetry": "B1u (∥ c)", "relative_intensity": 3, "raman_active": false, "kinetic_energy": "Ca 46%, O 43%"}, {"frequency_cm-1": 283, "symmetry": "B2g", "relative_intensity": null, "raman_active": true, "kinetic_energy": "Ca 84%"}, {"frequency_cm-1": 284, "symmetry": "B1u (∥ c)", "relative_intensity": 0, "raman_active": false, "kinetic_energy": "Ca 56%, O 35%"}, {"frequency_cm-1": 290, "symmetry": "Ag", "relative_intensity": null, "raman_active": true, "kinetic_energy": "O 60%, Ca 36%", "motion": "turns VO₄ groups"}, {"frequency_cm-1": 295, "symmetry": "B3u (∥ a)", "relative_intensity": 3, "raman_active": false, "kinetic_energy": "O 75%, Ca 19%", "motion": "turns VO₄ groups"}, {"frequency_cm-1": 296, "symmetry": "B2g", "relative_intensity": null, "raman_active": true, "kinetic_energy": "O 81%", "motion": "turns VO₄ groups"}, {"frequency_cm-1": 308, "symmetry": "Au", "relative_intensity": null, "raman_active": false, "kinetic_energy": "O 74%, V 25%", "motion": "bends VO₄ groups"}, {"frequency_cm-1": 316, "symmetry": "B2u (∥ b)", "relative_intensity": 0, "raman_active": false, "kinetic_energy": "O 76%, V 21%", "motion": "bends VO₄ groups"}, {"frequency_cm-1": 326, "symmetry": "B1g", "relative_intensity": null, "raman_active": true, "kinetic_energy": "O 86%", "motion": "bends VO₄ groups"}, {"frequency_cm-1": 341, "symmetry": "Ag", "relative_intensity": null, "raman_active": true, "kinetic_energy": "O 94%", "motion": "bends VO₄ groups"}, {"frequency_cm-1": 342, "symmetry": "B3u (∥ a)", "relative_intensity": 0, "raman_active": false, "kinetic_energy": "O 92%", "motion": "bends VO₄ groups"}, {"frequency_cm-1": 343, "symmetry": "B2u (∥ b)", "relative_intensity": 0, "raman_active": false, "kinetic_energy": "O 92%", "motion": "bends VO₄ groups"}, {"frequency_cm-1": 345, "symmetry": "B3g", "relative_intensity": null, "raman_active": true, "kinetic_energy": "O 87%", "motion": "bends VO₄ groups"}, {"frequency_cm-1": 350, "symmetry": "B1u (∥ c)", "relative_intensity": 1, "raman_active": false, "kinetic_energy": "O 81%", "motion": "bends VO₄ groups"}, {"frequency_cm-1": 352, "symmetry": "Au", "relative_intensity": null, "raman_active": false, "kinetic_energy": "O 92%", "motion": "bends VO₄ groups"}, {"frequency_cm-1": 361, "symmetry": "B2g", "relative_intensity": null, "raman_active": true, "kinetic_energy": "O 82%", "motion": "bends VO₄ groups"}, {"frequency_cm-1": 364, "symmetry": "B1g", "relative_intensity": null, "raman_active": true, "kinetic_energy": "O 91%", "motion": "bends VO₄ groups"}, {"frequency_cm-1": 375, "symmetry": "B3g", "relative_intensity": null, "raman_active": true, "kinetic_energy": "O 93%", "motion": "bends VO₄ groups"}, {"frequency_cm-1": 379, "symmetry": "Ag", "relative_intensity": null, "raman_active": true, "kinetic_energy": "O 81%", "motion": "bends VO₄ groups"}, {"frequency_cm-1": 382, "symmetry": "B3u (∥ a)", "relative_intensity": 6, "raman_active": false, "kinetic_energy": "O 81%", "motion": "bends VO₄ groups"}, {"frequency_cm-1": 392, "symmetry": "B2g", "relative_intensity": null, "raman_active": true, "kinetic_energy": "O 93%", "motion": "bends VO₄ groups"}, {"frequency_cm-1": 398, "symmetry": "B2g", "relative_intensity": null, "raman_active": true, "kinetic_energy": "O 86%", "motion": "bends VO₄ groups"}, {"frequency_cm-1": 398, "symmetry": "Ag", "relative_intensity": null, "raman_active": true, "kinetic_energy": "O 88%", "motion": "bends VO₄ groups"}, {"frequency_cm-1": 411, "symmetry": "B1u (∥ c)", "relative_intensity": 8, "raman_active": false, "kinetic_energy": "O 86%", "motion": "bends VO₄ groups"}, {"frequency_cm-1": 424, "symmetry": "B3u (∥ a)", "relative_intensity": 0, "raman_active": false, "kinetic_energy": "O 89%", "motion": "bends VO₄ groups"}, {"frequency_cm-1": 433, "symmetry": "B1u (∥ c)", "relative_intensity": 0, "raman_active": false, "kinetic_energy": "O 90%", "motion": "bends VO₄ groups"}, {"frequency_cm-1": 738, "symmetry": "B3g", "relative_intensity": null, "raman_active": true, "kinetic_energy": "O 66%, V 34%", "motion": "stretches V–O antisymmetrically"}, {"frequency_cm-1": 740, "symmetry": "B2u (∥ b)", "relative_intensity": 93, "raman_active": false, "kinetic_energy": "O 64%, V 36%", "motion": "stretches V–O antisymmetrically"}, {"frequency_cm-1": 742, "symmetry": "B1g", "relative_intensity": null, "raman_active": true, "kinetic_energy": "O 64%, V 36%", "motion": "stretches V–O antisymmetrically"}, {"frequency_cm-1": 744, "symmetry": "Au", "relative_intensity": null, "raman_active": false, "kinetic_energy": "O 66%, V 34%", "motion": "stretches V–O antisymmetrically"}, {"frequency_cm-1": 777, "symmetry": "B1u (∥ c)", "relative_intensity": 56, "raman_active": false, "kinetic_energy": "O 77%, V 23%", "motion": "stretches V–O"}, {"frequency_cm-1": 778, "symmetry": "Ag", "relative_intensity": null, "raman_active": true, "kinetic_energy": "O 71%, V 29%", "motion": "stretches V–O antisymmetrically"}, {"frequency_cm-1": 802, "symmetry": "B3u (∥ a)", "relative_intensity": 100, "raman_active": false, "kinetic_energy": "O 71%, V 29%", "motion": "stretches V–O antisymmetrically"}, {"frequency_cm-1": 818, "symmetry": "B1u (∥ c)", "relative_intensity": 2, "raman_active": false, "kinetic_energy": "O 70%, V 30%", "motion": "stretches V–O antisymmetrically"}, {"frequency_cm-1": 819, "symmetry": "B2g", "relative_intensity": null, "raman_active": true, "kinetic_energy": "O 80%, V 19%", "motion": "stretches V–O"}, {"frequency_cm-1": 828, "symmetry": "B3u (∥ a)", "relative_intensity": 14, "raman_active": false, "kinetic_energy": "O 88%", "motion": "stretches V–O"}, {"frequency_cm-1": 835, "symmetry": "Ag", "relative_intensity": null, "raman_active": true, "kinetic_energy": "O 71%, V 29%", "motion": "stretches V–O antisymmetrically"}, {"frequency_cm-1": 849, "symmetry": "B2g", "relative_intensity": null, "raman_active": true, "kinetic_energy": "O 78%, V 22%", "motion": "stretches V–O"}, {"frequency_cm-1": 861, "symmetry": "Ag", "relative_intensity": null, "raman_active": true, "kinetic_energy": "O 90%", "motion": "stretches V–O"}, {"frequency_cm-1": 866, "symmetry": "B2g", "relative_intensity": null, "raman_active": true, "kinetic_energy": "O 76%, V 24%", "motion": "stretches V–O"}, {"frequency_cm-1": 870, "symmetry": "B1u (∥ c)", "relative_intensity": 20, "raman_active": false, "kinetic_energy": "O 88%", "motion": "stretches V–O"}, {"frequency_cm-1": 889, "symmetry": "B3u (∥ a)", "relative_intensity": 1, "raman_active": false, "kinetic_energy": "O 79%, V 21%", "motion": "stretches V–O"}]}, "structure": {"cell": {"a": 7.035, "b": 5.896, "c": 9.346}, "sites": [["Ag", "4c", 0.2166, 0.25, 0.062], ["Ca", "4c", 0.4988, 0.25, 0.7651], ["V", "4c", 0.2417, 0.25, 0.3967], ["O", "4c", 0.0316, 0.25, 0.4844], ["O", "4c", 0.4191, 0.25, 0.5207], ["O", "8d", 0.2434, 0.509, 0.79]], "relaxed_in": "r²SCAN", "starting_structure": "a calculated one from the Materials Cloud three-dimensional crystals database, as copied in the data set Massive Atomic Diversity"}, "ground_state": {"method": "r²SCAN", "program": "dft", "energy_above_hull_meV_per_atom": 0, "magnetic_order": "none"}, "notes_on_the_results": {"notes": ["The second strongest line, at 740 cm⁻¹, is 93% as strong as the strongest, so a small error could make them change places.", "The Born charges, as means over directions and each element's atoms, are 1.23 for Ag, 2.84 for Ca, 3.70 for V and −1.94 for O. A line's dipole needn't follow from the mean Born charges, since their principal values run from −3.57 to −0.88 for O."]}, "run_times": {"this_property": ["r²SCAN DFPT Γ-point phonons, permittivity and Born charges with their ground state (28 atoms, 54 k-points, further k-points of its own for the field's response): 2.1 min on 16 vCPUs (AMD EPYC)."]}}